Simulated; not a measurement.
{"formula": "C10H15Cl2CrO", "space_group": "P-1", "property": "magnetic ground state among collinear orders", "method": {"name": "r²SCAN+rVV10", "program": "dft", "known_error": "On insulators without a U in our tests, it told rightly whether a magnet has a net moment or is an antiferromagnet in 124 of 135, missed measured ordered moments by 0.4 μB on average, and gave an order to 9 of 22 that really have none. Its competing phases and elements may have used any of our builds. Put on one zero, their energies agreed within 0.13 meV per atom in nine of ten, but about one magnetic run in fifty ended in another state."}, "notes": ["The moments are spins alone, and a site's is that within a sphere whose radius is about 0.4 of its atom's shortest bond.", "Without a U, the gap in r²SCAN+rVV10 of a compound with moments on an open d shell can be several times too narrow."], "caution": "Some of these results are doubtful; see the notes after them.", "values": {"magnetic_order": "ferromagnetic", "kind_of_order_is_decided_in_this_method": false, "net_moment_μB_per_formula_unit": 1.0, "magnetisation_T": 0.041, "site_moments_μB": {"Cr": 0.79, "O": -0.13}}, "structure": {"cell": {"a": 6.283, "b": 8.439, "c": 10.81, "alpha": 84.91, "beta": 85.94, "gamma": 87.89}, "sites": [["Cr", "2i", 0.0388, 0.2308, 0.2075], ["H", "2i", 0.2103, 0.0287, 0.5074], ["H", "2i", 0.2191, 0.7815, 0.4563], ["H", "2i", 0.1353, 0.1242, 0.86], ["H", "2i", 0.1873, 0.4179, 0.6986], ["H", "2i", 0.1431, 0.1381, 0.6376], ["H", "2i", 0.1689, 0.586, 0.5215], ["H", "2i", 0.2253, 0.0054, 0.9904], ["H", "2i", 0.2221, 0.4065, 0.8604], ["H", "2i", 0.2405, 0.5571, 0.0218], ["H", "2i", 0.2347, 0.7559, 0.0622], ["H", "2i", 0.4131, 0.0968, 0.5926], ["H", "2i", 0.4335, 0.6501, 0.4981], ["H", "2i", 0.4111, 0.0917, 0.8763], ["H", "2i", 0.4469, 0.4203, 0.7518], ["H", "2i", 0.4792, 0.6632, 0.0136], ["C", "2i", 0.2545, 0.8993, 0.6848], ["C", "2i", 0.2531, 0.0481, 0.6007], ["C", "2i", 0.2618, 0.7427, 0.6519], ["C", "2i", 0.2582, 0.894, 0.8189], ["C", "2i", 0.269, 0.6373, 0.7649], ["C", "2i", 0.2693, 0.6879, 0.525], ["C", "2i", 0.2557, 0.0359, 0.8909], ["C", "2i", 0.2805, 0.4606, 0.7696], ["C", "2i", 0.2831, 0.7322, 0.8664], ["C", "2i", 0.3088, 0.6738, 0.9983], ["O", "2i", 0.1279, 0.2944, 0.0734], ["Cl", "2i", 0.2038, 0.365, 0.3383], ["Cl", "2i", 0.2173, 0.0009, 0.2512]], "relaxed_in": "r²SCAN+rVV10", "starting_structure": "a measured one from the Crystallography Open Database"}, "ground_state": {"method": "r²SCAN+rVV10", "program": "dft", "energy_above_hull_meV_per_atom": 129}, "notes_on_the_results": {"notes": ["The lowest orders that were compared lie within 1 meV per magnetic atom of each other, so in this method the crystal would order only below about 10 K, if at all, unless other pairs of spins couple more strongly.", "Its volume ends 6% smaller than in the measured structure from which it began. The calculation leaves out thermal and zero-point expansion.", "The magnetic order is undecided, since the lowest states are too close to rank with confidence. One of them has opposed spins and no net moment, and the values are for another.", "This is the lowest state found from 17 collinear starts. The gap depends on the order: in r²SCAN+rVV10 and on the same k-points, another state, with opposed spins and no net moment, has a gap that is 0.06 eV wider."]}}